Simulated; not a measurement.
{"material": "amorphous SiO₂/largely crystalline HfO₂ with an oxide layer of 50% Ag and 50% Ba", "family": "dipole layers between amorphous silica and largely crystalline hafnia", "design": {"dopant": "Ag", "codopant": "Ba", "share": 50}, "added_cations_1e14_per_cm2": {"Ag": 3.63, "Ba": 3.63}, "method": "Learned potentials made this structure. NEP89 quenched the two films, and PET-MAD relaxed them, and then, with every mass set to 25 u, melted the middle of the stack at 5000 K, held it at 3200 K for 4.5 ps, cooled it to 1400 K in 9 ps and then to 100 K, and relaxed it. r²SCAN at 500 eV (PAW, Γ point, dipole correction) then relaxed it for up to 12 steps, towards 0.12 eV/Å. Atoms tagged 0 stayed where the potentials put them, and those tagged 2 moved as one body. The undoped stacks' and crystalline oxides' values were calculated beforehand in the DFT code, with the same PAW files. A threshold shift is the vacuum step of a blank, which is the same stack with a layer of HfO₂, less this stack's.", "check_against_measurements": "This method missed its check: for six elements, differences between mean shifts were 0.32 V off, where 0.25 was allowed and predicting no change gives 0.44. That supports a large change's direction, and not its size. The other quantities are unchecked. No measured shift was compared for Ag. No measured shift was compared for Ba.", "limits": "There is no silicon channel, gate metal or fixed charge, and the layer was put at the interface by hand. The potentials have no explicit long-range electrostatics. PET-MAD's energies favour large dipoles more than r²SCAN's do, so it probably exaggerates differences between layers. The slab's free faces can set its gap. The melt's height is fixed by an assumed volume for each oxide, which the added thickness mostly repeats.", "note": "This is one small glass. Its step scatters from glass to glass by 0.6 to 1.2 V, depending on the layer, so only the mean of many is a prediction. A state's shares are as the DFT code divides it among the atoms, and another division would give other shares.", "zero_of_the_shifts": "The blank only adds HfO₂ to HfO₂, which should shift nothing, yet its vacuum step lies 0.26 ± 0.05 V from that of the stack with no layer, for an unknown cause. So the zero of these shifts is unsure by about that much, and those from the blank were mostly more negative than the measured ones.", "threshold_shift_of_all_cells_V": {"mean": -1.157, "standard_error": 0.089, "cells": 121, "mean_from_the_stack_with_no_layer": -0.899}, "r2SCAN": {"vacuum_step_hafnia_less_silica_eV": 1.467, "slab_gap_eV": 1.205, "highest_filled_state_shares": {"O": 0.46, "Si": 0.0, "Hf": 0.03, "Ba": 0.01, "Ag": 0.5}, "lowest_empty_state_shares": {"O": 0.46, "Si": 0.08, "Hf": 0.0, "Ba": 0.0, "Ag": 0.46}, "threshold_shift_V": -2.522, "largest_force_left_eV_per_angstrom": 1.518, "dopants": {"Ag": {"effective_coordination_number": 3.17, "oxygen_bond_angstrom": 2.312, "share_of_its_oxygens_on_Si": 0.42, "share_of_its_oxygens_on_Hf": 0.58}, "Ba": {"effective_coordination_number": 5.33, "oxygen_bond_angstrom": 2.684, "share_of_its_oxygens_on_Si": 0.22, "share_of_its_oxygens_on_Hf": 0.78}}, "Si_O_Si_bridges": 46, "oxygens_on_one_Si": 4, "O_O_bonds": 0}, "structure_from_the_learned_potentials": {"cell_angstrom": [10.5, 10.5, 29.0], "elements": "O Si O O O Si Si Si Si O O Si O O Si O O Si O O O Si O O O O O Si Si Si O O O O O Si O Si O Si O O O Si Si O O O Si Si O O Si O Si O O O O O O Si O O Si O O O O O O Si Hf O O Hf O Hf O Hf O O Hf O Hf O O O O O Hf Hf Hf O O Hf O O O Hf O Hf O Hf O O O O Hf Hf Hf Hf O Hf O O O Hf O O O O O Hf O Hf O O O O Hf O O O O Hf O O O O O Hf O O Ba O O Ag O Ba Ba O Ba Ag O Ag O Ag", "tags": "00010110100001111010110111100011010001011100000110011110100001100101011122221121112222111111222122112222111122111222211221212211111221112122221111111111111111", "positions_angstrom": [[9.705, 2.914, 5.203], [5.353, 4.503, 6.614], [2.316, 9.972, 5.728], [6.081, 3.763, 10.537], [0.91, 6.389, 7.543], [10.295, 7.176, 10.539], [5.398, 0.024, 11.652], [0.956, 6.766, 5.944], [1.712, 7.042, 12.759], [6.154, 0.969, 7.809], [7.594, 1.298, 5.641], [10.492, 2.656, 8.353], [0.578, 3.699, 7.258], [7.604, 7.36, 13.279], [4.87, 2.692, 10.802], [1.219, 7.324, 9.765], [2.298, 10.074, 10.06], [9.18, 1.547, 5.979], [5.562, 10.17, 10.01], [6.654, 5.392, 6.234], [1.112, 3.422, 11.494], [2.459, 9.719, 11.655], [1.204, 1.643, 8.731], [1.139, 10.342, 12.385], [7.714, 9.38, 14.843], [5.628, 1.64, 11.774], [9.442, 5.923, 9.894], [7.882, 5.614, 7.24], [3.874, 9.891, 6.264], [2.011, 6.292, 8.729], [0.173, 7.186, 12.093], [6.693, 6.235, 10.03], [5.508, 2.968, 6.097], [2.342, 5.641, 12.198], [10.183, 0.298, 5.63], [0.75, 9.684, 6.193], [4.953, 0.424, 5.561], [8.139, 6.863, 9.512], [9.308, 1.839, 7.578], [2.319, 4.416, 11.173], [10.241, 10.416, 10.174], [3.685, 3.561, 11.418], [0.666, 5.363, 5.121], [6.073, 1.426, 6.243], [3.725, 6.947, 6.426], [9.153, 5.271, 6.395], [5.13, 4.514, 8.235], [2.282, 4.948, 9.6], [10.0, 3.179, 11.354], [10.303, 4.247, 5.936], [4.221, 5.457, 5.969], [9.799, 3.123, 9.715], [1.051, 0.077, 9.163], [9.052, 9.666, 12.529], [6.329, 4.774, 9.324], [3.804, 10.355, 7.828], [9.718, 1.678, 11.988], [2.442, 7.147, 5.49], [4.506, 8.368, 6.189], [0.769, 9.697, 7.826], [0.193, 8.203, 5.727], [7.735, 8.949, 13.277], [6.444, 9.658, 12.465], [7.91, 7.113, 7.89], [4.909, 0.551, 8.778], [2.618, 8.172, 11.993], [7.689, 4.542, 8.461], [4.356, 1.91, 9.474], [3.37, 6.848, 8.023], [3.863, 10.373, 12.106], [8.901, 8.16, 10.173], [10.129, 0.14, 11.843], [0.914, 6.65, 23.441], [0.905, 2.648, 21.872], [0.913, 5.173, 22.057], [4.412, 1.396, 23.453], [7.858, 9.068, 18.188], [4.974, 3.037, 16.38], [2.663, 5.5, 23.873], [0.924, 2.34, 19.706], [0.997, 3.868, 18.397], [9.654, 9.062, 20.218], [6.161, 4.059, 22.347], [6.163, 0.248, 23.879], [0.91, 1.393, 23.452], [7.909, 10.427, 22.058], [6.127, 1.285, 20.065], [2.732, 3.819, 20.272], [2.657, 9.018, 20.072], [4.329, 6.38, 18.198], [6.183, 5.133, 18.531], [4.406, 2.42, 19.759], [7.912, 6.649, 23.443], [4.408, 7.897, 21.865], [0.912, 10.428, 22.051], [9.693, 5.016, 18.445], [2.66, 2.69, 23.827], [7.907, 2.65, 21.867], [9.644, 3.783, 20.17], [9.599, 10.396, 18.633], [6.164, 7.939, 23.82], [7.911, 1.398, 23.451], [4.412, 10.424, 22.064], [2.662, 4.058, 22.351], [7.94, 1.078, 18.192], [3.206, 2.866, 15.713], [2.737, 1.368, 19.558], [9.674, 6.558, 19.822], [6.161, 9.311, 22.348], [9.661, 9.314, 22.337], [6.257, 10.406, 18.594], [2.66, 5.176, 18.718], [9.072, 4.187, 12.098], [4.412, 6.644, 23.448], [2.655, 7.942, 23.818], [9.654, 2.694, 23.829], [7.907, 7.899, 21.858], [0.933, 7.789, 19.641], [6.166, 6.616, 19.939], [9.663, 5.504, 23.871], [4.411, 5.173, 22.058], [7.891, 3.842, 18.307], [9.662, 7.945, 23.808], [4.369, 7.832, 19.69], [4.408, 2.646, 21.868], [2.66, 9.31, 22.343], [5.043, 1.4, 17.682], [9.638, 1.25, 20.156], [9.897, 4.839, 16.381], [7.853, 6.366, 18.014], [7.924, 7.662, 19.695], [9.663, 0.25, 23.869], [6.162, 5.498, 23.871], [0.486, 8.97, 17.983], [6.144, 9.118, 20.221], [7.93, 2.447, 19.779], [2.657, 0.248, 23.872], [4.354, 3.838, 18.28], [7.911, 5.177, 22.055], [0.914, 7.899, 21.854], [6.158, 2.69, 23.822], [9.66, 4.061, 22.352], [6.153, 3.832, 20.19], [0.485, 1.21, 18.026], [2.625, 0.075, 17.353], [6.435, 2.767, 14.982], [1.674, 7.213, 14.313], [8.256, 3.596, 15.834], [5.846, 4.928, 16.471], [6.056, 7.568, 16.159], [7.064, 4.846, 13.109], [1.05, 6.354, 18.087], [10.274, 7.354, 15.849], [1.293, 3.789, 15.93], [2.637, 6.549, 20.109], [7.141, 0.858, 15.018], [4.812, 9.055, 17.986], [8.067, 10.365, 9.315]]}, "structure_after_r2SCAN": {"cell_angstrom": [10.5, 10.5, 29.0], "elements": "O Si O O O Si Si Si Si O O Si O O Si O O Si O O O Si O O O O O Si Si Si O O O O O Si O Si O Si O O O Si Si O O O Si Si O O Si O Si O O O O O O Si O O Si O O O O O O Si Hf O O Hf O Hf O Hf O O Hf O Hf O O O O O Hf Hf Hf O O Hf O O O Hf O Hf O Hf O O O O Hf Hf Hf Hf O Hf O O O Hf O O O O O Hf O Hf O O O O Hf O O O O Hf O O O O O Hf O O Ba O O Ag O Ba Ba O Ba Ag O Ag O Ag", "tags": "00010110100001111010110111100011010001011100000110011110100001100101011122221121112222111111222122112222111122111222211221212211111221112122221111111111111111", "positions_angstrom": [[9.705, 2.914, 5.203], [5.353, 4.503, 6.614], [2.316, 9.972, 5.728], [5.952, 3.842, 10.55], [0.91, 6.389, 7.543], [10.324, 7.146, 10.519], [5.451, 0.066, 11.596], [0.956, 6.766, 5.944], [1.752, 7.048, 12.748], [6.154, 0.969, 7.809], [7.594, 1.298, 5.641], [10.492, 2.656, 8.353], [0.578, 3.699, 7.258], [7.753, 7.812, 13.565], [4.806, 2.729, 10.794], [1.233, 7.367, 9.733], [2.365, 10.12, 10.045], [9.18, 1.547, 5.979], [5.553, 10.15, 9.974], [6.654, 5.392, 6.234], [0.9, 3.818, 11.597], [2.523, 9.782, 11.644], [1.204, 1.643, 8.731], [1.289, 10.543, 12.378], [7.768, 10.088, 14.687], [5.602, 1.667, 11.718], [9.497, 5.923, 9.796], [7.882, 5.614, 7.24], [3.874, 9.891, 6.264], [2.011, 6.292, 8.729], [0.208, 7.05, 12.063], [6.698, 6.276, 9.99], [5.508, 2.968, 6.097], [2.573, 5.751, 12.17], [10.183, 0.298, 5.63], [0.75, 9.684, 6.193], [4.953, 0.424, 5.561], [8.162, 6.846, 9.509], [9.308, 1.839, 7.578], [2.291, 4.49, 11.214], [10.317, 10.443, 10.198], [3.497, 3.41, 11.395], [0.666, 5.363, 5.121], [6.073, 1.426, 6.243], [3.725, 6.947, 6.426], [9.153, 5.271, 6.395], [5.13, 4.514, 8.235], [2.279, 4.971, 9.613], [9.848, 3.353, 11.34], [10.303, 4.247, 5.936], [4.221, 5.457, 5.969], [9.81, 3.151, 9.692], [1.089, 0.082, 9.158], [9.259, 9.803, 12.545], [6.325, 4.794, 9.346], [3.804, 10.355, 7.828], [9.798, 1.814, 11.964], [2.442, 7.147, 5.49], [4.506, 8.368, 6.189], [0.769, 9.697, 7.826], [0.193, 8.203, 5.727], [7.853, 9.353, 13.299], [6.652, 9.798, 12.257], [7.91, 7.113, 7.89], [4.909, 0.551, 8.778], [2.542, 8.238, 11.946], [7.689, 4.542, 8.461], [4.354, 1.908, 9.451], [3.37, 6.848, 8.023], [3.973, 10.283, 12.145], [8.916, 8.127, 10.225], [10.273, 0.312, 11.836], [0.522, 7.623, 22.959], [0.514, 3.621, 21.39], [0.522, 6.146, 21.575], [4.02, 2.369, 22.971], [7.454, 10.002, 17.734], [4.566, 3.917, 15.935], [2.272, 6.472, 23.391], [0.506, 3.304, 19.231], [0.611, 4.824, 17.926], [9.273, 10.008, 19.734], [5.77, 5.032, 21.865], [5.772, 1.22, 23.397], [0.518, 2.366, 22.97], [7.518, 11.399, 21.576], [5.74, 2.232, 19.609], [2.353, 4.781, 19.785], [2.267, 9.982, 19.572], [3.955, 7.316, 17.708], [5.792, 6.047, 18.052], [4.001, 3.359, 19.291], [7.52, 7.622, 22.961], [4.017, 8.87, 21.383], [0.52, 11.401, 21.569], [9.288, 5.955, 17.996], [2.269, 3.662, 23.345], [7.515, 3.622, 21.385], [9.242, 4.736, 19.682], [9.195, 11.319, 18.146], [5.773, 8.912, 23.338], [7.519, 2.37, 22.969], [4.021, 11.397, 21.582], [2.27, 5.03, 21.869], [7.528, 2.026, 17.691], [2.808, 3.688, 15.236], [2.303, 2.34, 19.072], [9.285, 7.506, 19.341], [5.77, 10.284, 21.866], [9.269, 10.286, 21.855], [5.846, 11.345, 18.151], [2.281, 6.122, 18.24], [8.695, 4.227, 11.929], [4.021, 7.617, 22.966], [2.264, 8.915, 23.336], [9.262, 3.666, 23.347], [7.516, 8.872, 21.376], [0.557, 8.746, 19.186], [5.783, 7.557, 19.425], [9.271, 6.477, 23.389], [4.019, 6.146, 21.576], [7.504, 4.753, 17.817], [9.27, 8.917, 23.326], [3.976, 8.779, 19.215], [4.017, 3.618, 21.386], [2.269, 10.283, 21.861], [4.597, 2.331, 17.287], [9.238, 2.192, 19.655], [9.444, 5.653, 15.896], [7.484, 7.282, 17.534], [7.54, 8.602, 19.236], [9.271, 1.222, 23.387], [5.77, 6.47, 23.389], [0.109, 9.926, 17.508], [5.739, 10.058, 19.75], [7.524, 3.38, 19.319], [2.266, 1.22, 23.39], [3.961, 4.778, 17.802], [7.52, 6.149, 21.574], [0.522, 8.871, 21.372], [5.767, 3.663, 23.34], [9.268, 5.034, 21.87], [5.757, 4.778, 19.696], [0.007, 2.211, 17.474], [2.235, 1.049, 16.906], [6.08, 3.335, 14.76], [1.648, 7.318, 14.278], [8.544, 3.36, 16.063], [5.512, 5.784, 15.952], [5.716, 8.44, 15.799], [7.391, 5.252, 13.9], [0.653, 7.298, 17.635], [10.104, 8.191, 15.479], [0.894, 4.64, 15.412], [2.258, 7.508, 19.618], [6.964, 1.507, 14.763], [4.42, 9.998, 17.517], [8.025, 10.285, 9.635]]}, "run_times": ["melt and quench of 2 cells with the learned potential PET-MAD, 64 runs (158 atoms): 1,926 to 5,491 s each on 4 vCPUs (AMD EPYC, Intel Xeon).", "r²SCAN relaxation, 122 runs (158 atoms): 113 to 1,238 s each on 16 vCPUs (AMD EPYC, Intel Xeon).", "HSE06 single point, 3 runs (158 atoms): 436 to 869 s each on 16 vCPUs (AMD EPYC, Intel Xeon)."]}